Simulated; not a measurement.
{"series": "V through sheets with a divacancy", "what_changes": "the sheet", "about": "These values are gathered from the members' own records, and the series may have further members that aren't given here. A pair of members is compared in the methods that have both. The methods disagree on it if two put it in opposite orders, each by more than any stated margin, and it's otherwise too close to tell if one is within that margin. Signs are counted likewise. A percentage is null where the mean size is within the margin. Agreement between methods doesn't show that they're right.", "quantities": [{"quantity": "the barrier for one neutral atom to pass through, from where it lands on the upper face (0 where it falls into the opening; a low one can hide a deep trap, as it leaves out the energy to get away), in eV", "methods_and_checks": ["Plane-wave PAW DFT in our DFT code, on a neutral, free-standing sheet. r²SCAN+rVV10 (in TaS₂ and NbS₂, rev-vdW-DF2) relaxed the minima and paths, which the learned potential PET-MAD-S 1.6 proposed, and the other functionals are single points at its structures. The barriers are unchecked, as we found no measured one for a metal's passage through a known opening. Against related measurements, mostly on supported sheets or bulk crystals, r²SCAN+rVV10 missed two of our marks. Taking a top under the free atom's energy plus 0.3 eV as passable, it gave 4 of 5 reported outcomes (3 of them inferred with DFT's help), but not the only one that was blocked, Au at bilayer silica. For K on graphene it gave a binding 46% (0.46 eV) stronger, and a height just over 7% lower, than those on graphite, against marks of 25% and 7%. It met our marks on 6 bond lengths in graphene's holes (1.2% off on average; 4 are EXAFS fits of N-doped carbon powders) and on adatoms' sites and magnetism (5 of 6 right, but not Co's site). The search can miss a lower path or minimum. A second one, with other random starts and twice the effort, moved 5 of 58 random cases' barriers by over 0.1 eV: one down by 0.4 eV (53%), and four up by 8 to 14%. Another learned potential led DFT to a barrier over 0.1 eV lower in 2 of 27 (by 4 to 5%), and to such a deeper minimum in 1 of 28 (by 7% of its binding). Cells about twice as large moved 10 barriers by 0.05 eV on average (1.5% of their mean, but 45% of the smallest), and their binding energies by up to 7%, though the cases that depend most on the k-mesh weren't among them. In 4 cases VASP, on the same structures, differed by up to 0.02 eV in the barrier (at most 8%) and up to 0.13 eV in the binding energy (29% of that one)."], "members": [{"member": "graphene", "note": "In r²SCAN+rVV10 the opening holds the atom 5.6 eV more tightly than the perfect sheet does, so getting away costs more than passing.", "r²SCAN+rVV10": 0.85, "HSE06+rVV10": 0.71, "rev-vdW-DF2": 0.98, "RPBE": 1.04}, {"member": "monolayer h-BN", "note": "In r²SCAN+rVV10 the opening holds the atom 7.6 eV more tightly than the perfect sheet does, so getting away costs more than passing.", "r²SCAN+rVV10": 0.64, "HSE06+rVV10": 0.65, "rev-vdW-DF2": 0.59, "RPBE": 0.62}], "agreement": {"margin": 0.1, "all methods": {"on_each_member's_sign": {"agree": 2, "disagree": 0}, "on_each_pair's_order": {"agree": 0, "disagree": 0, "too_close_to_tell": 1}}, "HSE06+rVV10 against r²SCAN+rVV10": {"on_each_member's_sign": {"agree": 2, "disagree": 0}, "on_each_pair's_order": {"agree": 0, "disagree": 0, "too_close_to_tell": 1}, "mean_difference": -0.065, "mean_absolute_difference_as_percent_of_the_mean_size": 10.1, "mean_absolute_difference_in_changes_between_members_as_percent_of_their_mean_size": 71.4}, "rev-vdW-DF2 against r²SCAN+rVV10": {"on_each_member's_sign": {"agree": 2, "disagree": 0}, "on_each_pair's_order": {"agree": 1, "disagree": 0}, "mean_difference": 0.04, "mean_absolute_difference_as_percent_of_the_mean_size": 12.1, "mean_absolute_difference_in_changes_between_members_as_percent_of_their_mean_size": 85.7}, "RPBE against r²SCAN+rVV10": {"on_each_member's_sign": {"agree": 2, "disagree": 0}, "on_each_pair's_order": {"agree": 1, "disagree": 0}, "mean_difference": 0.085, "mean_absolute_difference_as_percent_of_the_mean_size": 14.1, "mean_absolute_difference_in_changes_between_members_as_percent_of_their_mean_size": 100.0}}}, {"quantity": "the atom's binding energy in the deepest minimum that was found at the opening with the sheet's atoms in their places, from the free atom (positive where it binds), in eV", "methods_and_checks": ["Plane-wave PAW DFT in our DFT code, on a neutral, free-standing sheet. r²SCAN+rVV10 (in TaS₂ and NbS₂, rev-vdW-DF2) relaxed the minima and paths, which the learned potential PET-MAD-S 1.6 proposed, and the other functionals are single points at its structures. The barriers are unchecked, as we found no measured one for a metal's passage through a known opening. Against related measurements, mostly on supported sheets or bulk crystals, r²SCAN+rVV10 missed two of our marks. Taking a top under the free atom's energy plus 0.3 eV as passable, it gave 4 of 5 reported outcomes (3 of them inferred with DFT's help), but not the only one that was blocked, Au at bilayer silica. For K on graphene it gave a binding 46% (0.46 eV) stronger, and a height just over 7% lower, than those on graphite, against marks of 25% and 7%. It met our marks on 6 bond lengths in graphene's holes (1.2% off on average; 4 are EXAFS fits of N-doped carbon powders) and on adatoms' sites and magnetism (5 of 6 right, but not Co's site). The search can miss a lower path or minimum. A second one, with other random starts and twice the effort, moved 5 of 58 random cases' barriers by over 0.1 eV: one down by 0.4 eV (53%), and four up by 8 to 14%. Another learned potential led DFT to a barrier over 0.1 eV lower in 2 of 27 (by 4 to 5%), and to such a deeper minimum in 1 of 28 (by 7% of its binding). Cells about twice as large moved 10 barriers by 0.05 eV on average (1.5% of their mean, but 45% of the smallest), and their binding energies by up to 7%, though the cases that depend most on the k-mesh weren't among them. In 4 cases VASP, on the same structures, differed by up to 0.02 eV in the barrier (at most 8%) and up to 0.13 eV in the binding energy (29% of that one)."], "members": [{"member": "graphene", "r²SCAN+rVV10": 6.67, "HSE06+rVV10": 6.3, "rev-vdW-DF2": 6.59, "RPBE": 5.62}, {"member": "monolayer h-BN", "r²SCAN+rVV10": 8.26, "HSE06+rVV10": 8.17, "rev-vdW-DF2": 8.22, "RPBE": 7.5}], "agreement": {"margin": 0.1, "all methods": {"on_each_member's_sign": {"agree": 2, "disagree": 0}, "on_each_pair's_order": {"agree": 1, "disagree": 0}}, "HSE06+rVV10 against r²SCAN+rVV10": {"on_each_member's_sign": {"agree": 2, "disagree": 0}, "on_each_pair's_order": {"agree": 1, "disagree": 0}, "mean_difference": -0.23, "mean_absolute_difference_as_percent_of_the_mean_size": 3.1, "mean_absolute_difference_in_changes_between_members_as_percent_of_their_mean_size": 17.6}, "rev-vdW-DF2 against r²SCAN+rVV10": {"on_each_member's_sign": {"agree": 2, "disagree": 0}, "on_each_pair's_order": {"agree": 1, "disagree": 0}, "mean_difference": -0.06, "mean_absolute_difference_as_percent_of_the_mean_size": 0.8, "mean_absolute_difference_in_changes_between_members_as_percent_of_their_mean_size": 2.5}, "RPBE against r²SCAN+rVV10": {"on_each_member's_sign": {"agree": 2, "disagree": 0}, "on_each_pair's_order": {"agree": 1, "disagree": 0}, "mean_difference": -0.905, "mean_absolute_difference_as_percent_of_the_mean_size": 12.1, "mean_absolute_difference_in_changes_between_members_as_percent_of_their_mean_size": 18.2}}}]}